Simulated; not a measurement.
{"formula": "PbBrF", "space_group": "P4/nmm", "property": "the elastic constants, and the bulk, shear and Young's moduli", "method": {"name": "small strains, starting from the crystal as relaxed in r²SCAN+D4", "program": "our DFT code", "run_in": "r²SCAN+D4", "as_run": ["Our DFT code strained the relaxed crystal, in r²SCAN+D4."], "by_quantity": ["bulk modulus: r²SCAN+D4, Hill's mean"], "in_general": "The cell is strained slightly along each independent direction, its atoms are relaxed, and the elastic constants are read from the stresses, in the ground state's own method and magnetic order. The moduli are Hill's means for a dense polycrystal at 0 K. They say how a perfect crystal gives at first, and nothing of when it yields or breaks. Our DFT code, VASP or ABINIT gives the forces and stresses, and our own scripts fit the constants to them. Outside our DFT code they also relax the atoms, and they correct VASP's stress for its cutoff."}, "notes": ["Our DFT code strained the relaxed crystal, in r²SCAN+D4."], "values": {"bulk_modulus_in_GPa": 45, "shear_modulus_in_GPa": 19, "Young's_modulus_in_GPa": 50}, "structure": {"origin_choice": 2, "cell": {"a": 4.174, "c": 7.634}, "sites": [["Pb", "2c", 0.25, 0.25, 0.1908], ["Br", "2c", 0.25, 0.25, 0.6513], ["F", "2a", 0.75, 0.25, 0]], "relaxed_in": "r²SCAN+D4", "starting_structure": "a measured one from the Crystallography Open Database"}, "notes_on_the_results": {"notes": ["Elastic constants in GPa (atoms relaxed under strains of about 1%, x along a and y in the plane of a and b): C₁₁ = 81.0, C₁₂ = 42.0, C₁₃ = 36.7, C₃₃ = 41.9, C₄₄ = 21.6, C₆₆ = 31.0.", "A polycrystal, by Hill's mean: bulk modulus 44.7 GPa, shear modulus 18.9 GPa, Young's modulus 49.6 GPa, Poisson's ratio 0.31.", "A scan of these strained cells with the program dftd4 found no sharp step in D4."]}, "run_times": {"this_calculation": ["Our DFT code, r²SCAN+D4 relaxation in a fixed cell for the elastic constants, 5 runs (6 atoms, 128 k-points): from 6 s (1 step) to 15 s (5 steps) on 4 vCPUs (AMD EPYC), summing to 49 s.", "dftd4, D4 dispersion coefficients under strain (6 atoms): 1 s on 4 vCPUs (Intel Xeon).", "Together these used 3.3 vCPU-minutes."]}}